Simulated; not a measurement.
{"formula": "La5Ru2Bi", "space_group": "I4/mcm", "property": "electric field gradients and quadrupole couplings", "method": {"name": "r²SCAN", "program": "dft", "known_error": "In our tests on 74 crystals, 83 quadrupole couplings of various elements lay typically 10% from the measured ones, and within 25% four times in five, though small ones can be far off."}, "notes": ["The gradients are for atoms at rest. Vzz is the tensor's principal value of largest size. A coupling is the size of eQVzz/h, for the isotope's tabulated quadrupole moment Q (Stone, IAEA, INDC(NDS)-0833, 2021, and for Bi arXiv:2503.19488). A site's number counts its element's sites in the structure's order. The gradients are calculated with harder PAW data than usual, which can change the gradients at elements other than Bi by about a tenth.", "Spin–orbit coupling is left out, which can move the gradients at and beside Bi. In our tests it moved some heavy elements' by next to nothing, and Bi's in Bi₂Se₃ by over half."], "caution": "Some of these results are doubtful; see the notes after them.", "structure": {"cell": {"a": 8.301, "c": 14.064}, "sites": [["La", "4c", 0, 0, 0], ["La", "16l", 0.1546, 0.6546, 0.1302], ["Ru", "8h", 0.3049, 0.8049, 0], ["Bi", "4a", 0, 0, 0.25]], "relaxed_in": "r²SCAN", "starting_structure": "a calculated one from the Alexandria database"}, "values": {"sites": {"La1": {"Vzz_1e21_V_per_m2": -3.87, "asymmetry": 0.0, "isotope": "139La", "quadrupole_coupling_size_MHz": 19.3, "highest_NQR_line_MHz": 4.13}, "La2": {"Vzz_1e21_V_per_m2": 19.2, "asymmetry": 0.31, "isotope": "139La", "quadrupole_coupling_size_MHz": 95.8, "highest_NQR_line_MHz": 20.3}, "Ru": {"Vzz_1e21_V_per_m2": -7.32, "asymmetry": 0.5, "isotope": "101Ru", "quadrupole_coupling_size_MHz": 81.4, "highest_NQR_line_MHz": 23.4}, "Bi": {"Vzz_1e21_V_per_m2": -10.4, "asymmetry": 0.0, "Vzz_axis": "along c (towards a neighbouring La)", "isotope": "209Bi", "quadrupole_coupling_size_MHz": 107, "highest_NQR_line_MHz": 17.8}}}, "ground_state": {"method": "r²SCAN", "program": "dft", "energy_above_hull_meV_per_atom": 46, "magnetic_order": "none"}, "notes_on_the_results": {"notes": ["By Löwdin's projections, Bi's p orbital along the axis of Vzz holds 1.28 electrons, and the two across it 1.29 each on average. These counts move charge from anions to cations, so they compare only between sites with like neighbours, and to about 0.03 electron. In our tests an imbalance of under 0.2 electron followed the gradient poorly.", "At La1, La2 and Ru, a coarser mesh of k-points may change the gradient by up to a quarter, or by 0.04 × 10²¹ V/m² where it is small.", "The remaining notes are on the crystal's structure and ground state.", "The crystal's relaxation moved far from the starting structure."]}, "run_times": {"this_property": ["r²SCAN single point with electric field gradients (16 atoms, 432 k-points, 800 eV cutoff): 48 s on 16 vCPUs (AMD EPYC).", "r²SCAN single point with electric field gradients (16 atoms, 200 k-points, 800 eV cutoff): 2.2 min on 4 vCPUs (AMD EPYC).", "r²SCAN single point (16 atoms, 200 k-points): 61 s on 4 vCPUs (AMD EPYC).", "Together these used 26 vCPU-minutes."]}}